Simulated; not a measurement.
{"formula": "Y4MgCr3O12", "space_group": "P-1", "property": "refractive index and optical absorption", "method": {"name": "r²SCAN+U by independent particles, moved to HSE06's gap, without excitons, local fields, phonons or spin–orbit coupling", "program": "dft", "known_error": "We have no test on magnets, and in our tests on 54 other crystals with direct gaps over 1.2 eV, it missed the refractive index measured below the gap by 3% on average."}, "notes": ["HSE06 can hold up moments and open a false gap in a compound that is really a metal, as many with one d electron or a mixed valence are.", "The onsets share the error of HSE06's gap. In our tests on 44 magnetic insulators of 3d metals, HSE06 missed the measured gap, mostly an edge of absorption, by 0.7 eV on average, and was usually too wide.", "Coordinates of k are in the reciprocal axes of the conventional cell.", "The remaining notes are on the crystal's structure and ground state.", "In our tests on oxides, the gap in r²SCAN with a U missed measured ones by 0.5 eV on average, and was about as often too wide as too narrow.", "r²SCAN+U can choose the wrong magnetic order, or give one to a crystal that really has none."], "caution": "Some of these results are doubtful; see the notes after them.", "structure": {"cell": {"a": 5.24, "b": 5.526, "c": 7.577, "alpha": 90.12, "beta": 90.12, "gamma": 90.16}, "sites": [["Y", "2i", 0.0182, 0.43, 0.749], ["Y", "2i", 0.4871, 0.9353, 0.7478], ["Mg", "1a", 0, 0, 0], ["Cr", "1b", 0, 0, 0.5], ["Cr", "1e", 0.5, 0.5, 0], ["Cr", "1h", 0.5, 0.5, 0.5], ["O", "2i", 0.1045, 0.9627, 0.253], ["O", "2i", 0.1939, 0.6968, 0.5553], ["O", "2i", 0.2066, 0.6843, 0.9479], ["O", "2i", 0.3083, 0.1983, 0.5537], ["O", "2i", 0.3197, 0.209, 0.9453], ["O", "2i", 0.3925, 0.4625, 0.2487]], "relaxed_in": "r²SCAN+U (U = 1 eV on Cr)", "starting_structure": "a guess, made by putting other elements into another crystal's structure, and relaxing or resizing it with learned potentials"}, "values": {"refractive_index_at_long_wavelengths": 2.13, "electronic_permittivity": 4.55, "refractive_index_at_589_nm": 2.18, "refractive_index_at_589_nm_by_polarisation": {"at 24° from c": 2.06, "at 10° from a": 2.22, "at 23° from b": 2.27}, "birefringence_at_long_wavelengths": 0.132, "birefringence_at_589_nm": 0.212, "abbe_number": null, "onset_of_direct_absorption_at_1_per_μm_eV": 1.8, "onset_above_band_gap_eV": 0.13, "onset_of_direct_absorption_at_10_per_μm_eV": 4.9, "direct_absorption_at_589_nm_per_μm": 5.5, "efficiency_of_an_ideal_solar_cell_0.5_μm_thick_by_direct_absorption_percent": 19.2}, "ground_state": {"method": "r²SCAN+U", "program": "dft", "energy_above_hull_meV_per_atom": 5, "magnetic_order": "ferrimagnetic"}, "notes_on_the_results": {"notes": ["Every transition is moved up by 1.47 eV, which makes the least direct gap 1.79 eV, as in HSE06. The band gap in HSE06 is 1.67 eV, and without phonons nothing is absorbed between the two.", "The transition across r²SCAN+U's least direct gap, at a point near k = (0.09, 0, 0.23), is forbidden or nearly so: its Kane energy 2|p|²/m is under 0.01 eV. No transition at that point up to 3.0 eV higher has a mean Kane energy of 1 eV.", "Some polarisation reaches 1 per μm at 1.79 eV, and at 2.10 eV all of them do, a spread of 0.30 eV. The first polarisation lies at 32° from c and the last at 33° from a, 77° apart.", "Up to 9 eV, the mean ε₂, smoothed, has 5 peaks, of which the lowest in energy and the most prominent are 0.90 at 2.1 eV, 1.0 at 3.6 eV, 3.6 at 6.3 eV and 4.4 at 7.7 eV.", "Light of 589 nm lies above the direct gap, so the index there is the real part of a complex one, which we haven't tested and which can change fast with the wavelength. The mean index doesn't rise from 656 nm to 486, where it is 2.31 and 2.20, so it has no Abbe number.", "Sunlight (AM1.5G) offers 23.5 mA/cm² above the band gap of 1.67 eV, of which a film 500 nm thick on a mirror, with no reflection at its front, absorbs 15.4 by direct transitions. With only the radiative loss of a perfect absorber with that gap, a film's efficiency would be 19.2%. That is as uncertain as the absorption near the edge.", "The shift exceeds the gap that it corrects, so the strength of the absorption near the edge is uncertain. Where that absorption is strong, the index is uncertain too, even at long wavelengths. In a magnet one shift for all transitions is crude, and those within an ion's own shell, which colour many such crystals, are missing."]}, "run_times": {"this_property": ["HSE06 single point with band energies (20 atoms, 32 k-points, bands at 3 k-points, spin-polarised): 90 s on 16 vCPUs (AMD EPYC).", "r²SCAN+U single point with independent-particle optics, 2 runs (20 atoms, 400 k-points, spin-polarised): 3.1 min (1 k-point for the optics, 58 empty bands) and 53 min (87 empty bands) on 16 vCPUs (AMD EPYC).", "Together these used 15 vCPU-hours."]}}